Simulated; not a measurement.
{"formula": "KCdCrCl6", "space_group": "P-31c", "property": "effective masses", "method": {"name": "r²SCAN+U+rVV10 without spin–orbit coupling or phonons, as the bare bands' conductivity masses, averaged over each edge's carriers at 300 K", "program": "The DFT code and BoltzTraP2 26.3.1"}, "notes": ["A carrier's mass is the harmonic mean over directions.", "The distance to the next band is the least at one k-point, among the states within 0.1 eV of the edge.", "The masses are averaged over magnetic domains.", "The moments are held in their order, which a real crystal may have lost at 300 K. Another order, even of nearly the same energy, can halve or double a heavy mass.", "Values are capped at 50 mₑ. A heavier mass is only rough, and the interpolation's noise can make it far too light.", "These masses can depend strongly on the U, and with the same U two codes differed by a quarter in one of our tests. Real carriers in such a crystal may hop as small polarons, which are left out.", "The remaining notes are on the crystal's structure and ground state.", "In our tests on five chlorides and bromides, the gap in r²SCAN with a U was up to 1.5 eV too narrow.", "r²SCAN+U+rVV10 can choose the wrong magnetic order, or give one to a crystal that really has none."], "caution": "Some of these results are doubtful; see the notes after them.", "structure": {"cell": {"a": 6.506, "c": 13.22}, "sites": [["K", "2b", 0, 0, 0], ["Cd", "2c", "1/3", "2/3", 0.25], ["Cr", "2d", "2/3", "1/3", 0.25], ["Cl", "12i", 0.0302, 0.3823, 0.645]], "relaxed_in": "r²SCAN+U+rVV10 (U = 1 eV on Cr)", "starting_structure": "a calculated one from the Alexandria database"}, "values": {"electron_mass_mₑ": "over 50", "electron_masses_by_direction_mₑ": {"in the ab plane": "over 50", "along c": "over 50"}, "electron_density_of_states_mass_mₑ": 20, "effective_density_of_conduction_states_at_300_K_per_cm3": 2.2e+21, "distance_to_the_next_conduction_band_of_its_spin_eV": 0.0, "hole_mass_mₑ": 11, "hole_masses_by_direction_mₑ": {"in the ab plane": 9.6, "along c": 14}, "hole_density_of_states_mass_mₑ": 7.8, "effective_density_of_valence_states_at_300_K_per_cm3": 5.4e+20, "distance_to_the_next_valence_band_of_its_spin_eV": 0.0}, "ground_state": {"method": "r²SCAN+U+rVV10", "program": "dft", "energy_above_hull_meV_per_atom": 26, "magnetic_order": "antiferromagnetic"}, "notes_on_the_results": {"notes": ["Electrons: 61 mₑ in the ab plane and 91 along c, with a harmonic mean of 69. Their density-of-states mass, with all bands and valleys, is 19.9 mₑ. At the edge's own wavevector, the next band of its spin lies 0.03 eV higher. Among the states within 0.1 eV of the edge, that vertical distance falls to zero.", "The magnetic cell is twice as large as the crystal's primitive cell. That folds the bands, so the next band can be the same one, brought from another wavevector.", "The interpolation failed our checks on a uniform k-mesh of 60 points, so these masses are from one of 168, with any finer points near the band edges."], "on_the_method": {"known_error": "We have no test on magnets or on bands as narrow as its electrons' and holes', whose masses depend strongly on the functional and the U, and whose real carriers often hop as small polarons."}}, "run_times": {"this_property": ["r²SCAN+U+rVV10 single point with band energies, 18 runs (36 atoms, 54 k-points, spin-polarised): from 49 s (bands at 1 k-point) to 7.5 min (bands at 160 k-points) on 16 vCPUs, summing to 78 min.", "BoltzTraP2, band interpolation and Boltzmann transport, 2 runs (36 atoms, 44 bands): 5 s (208 irreducible k-points) and 14 s (814 irreducible k-points) on 4 vCPUs (AMD EPYC).", "Together these used 21 vCPU-hours."]}}